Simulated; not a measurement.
{"property": "core-level binding energies and their shifts (XPS)", "surface": "bare rutile TiO₂(110)", "species": "SiMe3Cl (chlorotrimethylsilane), after a reaction on the surface. It is split into C3H9Si (bonded to the surface's O) and Cl (bonded to the surface's Ti). Within the adsorbate 1 Si–Cl bond opened.", "structure_from": "r²SCAN+rVV10 in our DFT code relaxed it, after a search with a learned potential. That search was for the whole adsorbate and met this product on the way, so other products may lie lower, and the barrier to it wasn't calculated. In that functional it lies at -1.74 eV from the clean slab and the free adsorbate.", "series": ["Core levels of the products of the adsorption of trimethylsilyl compounds, Me3SiX, on bare rutile TiO₂(110), changing the group X", "Core levels of the products of the adsorption of the methylchlorosilanes on bare rutile TiO₂(110), changing the number of Cl", "Core levels of the products of the adsorption of SiMe3Cl on the bare (110) faces of rutile oxides, changing the metal", "Core levels of the products of the adsorption of SiMe3Cl on bare TiO₂ and SrTiO₃, changing the form and face", "Core levels of the products of the adsorption of SiMe3Cl on rutile TiO₂(110), changing how the surface is ended"], "slab": "The slab was cut from the bulk crystal, with 3 trilayers, of which the lowest is held. Its back has split water, which stands in for the crystal below. Here its cell has 78 O, 21 H, 36 Ti, Si, 3 C and Cl in all, on 1.15 nm², which makes 0.87 of the added species per nm². Binding on this face swings with the number of layers. On the bare slab, split water is bound about 0.1 eV (8%) more strongly than the mean for six and seven layers, and NH₃ within 2% of it. The slab's highest filled level lies in its lower half, about 0.3 eV inside the upper half's gap.", "definition": "A binding energy is the energy that takes one electron out of that atom's core shell, with the other electrons relaxed and the nuclei held, as in the main line of an X-ray photoelectron spectrum (XPS). It counts from the clean face's vacuum level, with the substrate's own lines held where they are on the clean face, as spectra are aligned in practice. A measured spectrum counts from the sample's Fermi level, and so lies several eV lower, so it's the distances between the lines here, the substrate's included, that compare with one. A shift is this line less the other, so that a positive one is a higher binding energy. Its initial-state part is the change in the depth of the shell's Kohn–Sham level without a hole, and its final-state part is the rest, which is negative where the hole is better screened. Satellites, multiplets and vibrations are left out.", "method": "Plane-wave PAW DFT in VASP 6.6.1, in r²SCAN, HSE06 and PBEsol, all on that one structure, with a cutoff of 450 eV, real-space projectors, Gaussian smearing of 0.05 eV, a shifted 2×2 mesh, and the Coulomb kernel cut off across the vacuum. The PAW files are O, H, Ti_sv, Si_GW, C and Cl_GW. Each energy is the difference of two self-consistent total energies, with and without the hole (ΔSCF). The hole is spherical and has no spin, and the rest of the core is frozen. The runs have no spin. The electron leaves the slab. Our own classical correction turns the thin slab, with a hole in every cell, into a thick solid with one hole. It treats the hole as a charge in a layered dielectric (after Komsa and Pasquarello, Phys. Rev. Lett. 110, 095505, 2013), whose permittivity is the slab's own answer to a field in r²SCAN. With a hole the bands' fillings are held, with few or no empty bands, so VASP's warnings of too few bands and of their order are expected. The energy is minimised until a step gains under 3 meV, or for at most 16 steps (twice, if those still gain over 30), in PBEsol from the ground state's orbitals, and then in each other functional from the last one's. That aims at the state which grows out of the ground state, though where the hole pulls an empty level down, electrons can drift into it. HSE06 took one point of that mesh, plus r²SCAN's change from there to the whole mesh. Charges are Bader's, from critic2, and count the hole's own. They're only a rough guide to a shift, since a hole makes its atom's basin swell, and the border between two atoms of one element moves easily. So a species' gain of Bader electrons overstates what the hole draws from the slab, most of all where its atom is bonded to the surface. A bond here is a distance within about 0.4 Å of the sum of two covalent radii. For H that is 0.3 Å, so a line's fragment may be named without an H that bridges to the surface.", "scale": "The calculation gives only differences, so each functional is made to match one measured line of each element, which no shift depends on: Si 2p3/2 at 107.1 eV in SiH4 gas (our estimate from the 107.3 eV that Ozaki et al., 2016 give for Si 2p, which we take for the doublet's centre); Cl 2p3/2 at 207.39 eV in HCl gas (as given by Beach, 1985); C 1s at 290.84 eV in CH4 gas (as given by Wang and Chong, 2025); Ti 2p3/2 at 453.8 eV from the Fermi level in titanium (as given by the X-Ray Data Booklet), with HSE06 made to match r²SCAN on TiCl4 gas instead; O 1s at 539.9 eV in H2O gas (as given by Ozaki et al., 2016). ", "known_errors": "Our lab check was on OH, water and small molecules on oxides, half of them on TiO₂. r²SCAN missed 14 measured shifts between two lines of one element in one sample by 0.30 eV on average, or 11% of their mean size (HSE06 by 0.31 eV and PBEsol by 0.29 eV), and by 1.1 at most, and had the right sign in 14 of the 14 of 0.2 eV or more. It missed 4 distances between lines of unlike elements by 0.34 eV on average, or 0.16% (HSE06 by 0.26 eV and PBEsol by 0.53 eV), and by 0.5 at most. That met our own marks. It had no case like this one, with such a species on this sort of substrate, so these values' errors may be larger. A transition metal's own line in a compound is less sure: r²SCAN missed 6 measured shifts of Ti, Cr, Fe and Co between gases by 0.45 eV on average, or 18% (HSE06 by 0.30 eV). The scale of Ti is set in a metallic crystal, and carries over to other materials less well. On such scales r²SCAN's binding energies of gases were off from measurements by -0.1 to +0.1 eV for Sn, -1.2 to -0.3 eV for Ti, -1.1 to -0.3 eV for Cr, +0.3 to +0.4 eV for Fe and +0.2 to +0.9 eV for Co (at most 0.3%), and no other element was tested. A distance between such a line and another element's has that error too, and shifts between like compounds should be surer. On the molecules by which we chose the PAW files, r²SCAN's shifts differed on average from those of all-electron PySCF, whose whole core relaxes, by 0.18 eV for Si (7%; 6 molecules; 0.11 eV in the final-state part alone), 0.09 eV for Cl (3%; 7 molecules; 0.03 eV in the final-state part alone), 0.05 eV for C (1%; 10 molecules; 0.03 eV in the final-state part alone), 0.09 eV for Ti (3%; 3 molecules; 0.10 eV in the final-state part alone) and 0.03 eV for O (2%; 8 molecules; 0.05 eV in the final-state part alone). In tests on a few insulators and semiconductors, a line moved by 0.03 eV on average and 0.16 at most with the holes twice as far apart, at the same coverage (21 holes, in PBEsol); by 0.03 eV on average and 0.10 at most with a thicker slab (9 holes, in PBEsol); by 0.01 eV on average and 0.08 at most with a finer k-mesh (15 holes, in PBEsol); by 0.03 eV on average and 0.13 at most with a cutoff of 600 eV and exact projectors (9 holes, in r²SCAN). Between our thin slabs of one compound, the distance of the substrate's own lines from each other varies by up to about 0.4 eV (0.7 in SrTiO₃). No shift of a surface species from a free molecule was checked against measurements, and such a one also has the error of the face's vacuum level. The lines are for this coverage, and include the field of the species in the other cells. In three PBEsol tests outside metals, a quarter of the coverage moved a line by 0.14 to 0.37 eV, or 14 to 27% of the species' change to the vacuum level. A line also depends on its structure: bonds 0.02 Å shorter moved one molecule's Hf 4f by 0.22 eV.", "substrate": {"about": "Its own lines are of a hole on one atom near the clean slab's middle, which is only 4 Å under its outermost atoms, moved by their initial-state shifts to the mean of that element's atoms there.", "binding_energy_eV": {"Ti 2p3/2": {"r²SCAN": 463.75, "HSE06": 464.07, "PBEsol": 463.3}, "O 1s": {"r²SCAN": 536.06, "HSE06": 536.14, "PBEsol": 536.12}}, "standard_deviation_of_those_atoms'_levels_in_r²SCAN_eV": {"Ti": 0.2, "O": 0.26}, "electronic_permittivity_in_the_slab's_middle_in_r²SCAN": 6.1, "change_of_the_vacuum_level_from_the_clean_face's_in_r²SCAN_eV": -0.39}, "lines": [{"line": "Si 2p3/2", "atom": "Si1", "which_is": "Si in C3H9Si, bonded to 3 C, and to O of the surface", "atoms_like_it_with_itself": 1, "bond_lengths_ang": {"C": [1.86, 1.86, 1.88], "surface O": [1.7]}, "height_over_the_clean_face's_outermost_heavy_atom_ang": 1.7, "binding_energy_eV": {"r²SCAN": 106.1, "HSE06": 106.17, "PBEsol": 106.04}, "shifts": [{"from": "free SiMe3Cl's Si bonded to 3 C and Cl", "eV": {"r²SCAN": -0.81, "HSE06": -0.78, "PBEsol": -0.85}, "initial-state_part_in_r²SCAN_eV": 0.38, "final-state_part_in_r²SCAN_eV": -1.19}], "in_r²SCAN": {"bader_charge_without_and_with_the_hole_e": [2.88, 2.19], "species'_gain_of_bader_electrons_with_the_hole": 0.26, "correction_for_the_hole's_images_already_included_eV": 3.1}}, {"line": "Cl 2p3/2", "atom": "Cl2", "which_is": "Cl, bonded to Ti of the surface", "atoms_like_it_with_itself": 1, "bond_lengths_ang": {"surface Ti": [2.24]}, "height_over_the_clean_face's_outermost_heavy_atom_ang": 1.2, "binding_energy_eV": {"r²SCAN": 203.9, "HSE06": 203.98, "PBEsol": 203.9}, "shifts": [{"from": "free SiMe3Cl's Cl bonded to Si", "eV": {"r²SCAN": -1.42, "HSE06": -1.32, "PBEsol": -1.42}, "initial-state_part_in_r²SCAN_eV": 0.64, "final-state_part_in_r²SCAN_eV": -2.06}], "in_r²SCAN": {"bader_charge_without_and_with_the_hole_e": [-0.55, 0.09], "species'_gain_of_bader_electrons_with_the_hole": 0.33, "correction_for_the_hole's_images_already_included_eV": 2.85}}, {"line": "C 1s", "atom": "C3", "which_is": "C in C3H9Si, bonded to 3 H and Si", "atoms_like_it_with_itself": 2, "bond_lengths_ang": {"H": [1.09, 1.09, 1.09], "Si": [1.86]}, "height_over_the_clean_face's_outermost_heavy_atom_ang": 2.6, "binding_energy_eV": {"r²SCAN": 289.12, "HSE06": 289.18, "PBEsol": 289.17}, "shifts": [{"from": "free SiMe3Cl's C bonded to 3 H and Si", "eV": {"r²SCAN": -1.02, "HSE06": -0.99, "PBEsol": -1.03}, "initial-state_part_in_r²SCAN_eV": 0.16, "final-state_part_in_r²SCAN_eV": -1.18}], "in_r²SCAN": {"bader_charge_without_and_with_the_hole_e": [-0.8, -1.44], "species'_gain_of_bader_electrons_with_the_hole": 0.14, "correction_for_the_hole's_images_already_included_eV": 3.23}}, {"line": "C 1s", "atom": "C4", "which_is": "C in C3H9Si, bonded to 3 H and Si", "atoms_like_it_with_itself": 1, "bond_lengths_ang": {"H": [1.09, 1.09, 1.09], "Si": [1.88]}, "height_over_the_clean_face's_outermost_heavy_atom_ang": 1.8, "binding_energy_eV": {"r²SCAN": 289.53, "HSE06": 289.6, "PBEsol": 289.52}, "shifts": [{"from": "free SiMe3Cl's C bonded to 3 H and Si", "eV": {"r²SCAN": -0.61, "HSE06": -0.56, "PBEsol": -0.68}, "initial-state_part_in_r²SCAN_eV": 0.7, "final-state_part_in_r²SCAN_eV": -1.31}], "in_r²SCAN": {"bader_charge_without_and_with_the_hole_e": [-0.67, -1.38], "species'_gain_of_bader_electrons_with_the_hole": 0.1, "correction_for_the_hole's_images_already_included_eV": 3.1}}, {"line": "Ti 2p3/2", "atom": "Ti5", "which_is": "surface Ti bonded to 5 O, and to Cl of the species", "atoms_like_it_with_itself": 1, "bond_lengths_ang": {"O": [1.94, 1.94, 1.96, 1.96, 2.24], "species Cl": [2.24]}, "height_over_the_clean_face's_outermost_heavy_atom_ang": -1.0, "doubt": "Its energy was slow to settle, probably as electrons drifted into a level that the hole pulls down. So every functional's value may include some or all of that transfer, and a measured line may be split, or lie higher. ", "binding_energy_eV": {"r²SCAN": 463.95, "HSE06": 464.24, "PBEsol": 463.49}, "shifts": [{"from": "the substrate's own line", "eV": {"r²SCAN": 0.2, "HSE06": 0.17, "PBEsol": 0.19}, "initial-state_part_in_r²SCAN_eV": 0.18, "final-state_part_in_r²SCAN_eV": 0.02}], "in_r²SCAN": {"bader_charge_without_and_with_the_hole_e": [2.27, 2.05], "correction_for_the_hole's_images_already_included_eV": 2.68}}, {"line": "O 1s", "atom": "O6", "which_is": "surface O bonded to 2 Ti, and to Si of the species", "atoms_like_it_with_itself": 1, "bond_lengths_ang": {"Ti": [2.02, 2.02], "species Si": [1.7]}, "height_over_the_clean_face's_outermost_heavy_atom_ang": 0.1, "binding_energy_eV": {"r²SCAN": 536.43, "HSE06": 536.49, "PBEsol": 536.45}, "shifts": [{"from": "the substrate's own line", "eV": {"r²SCAN": 0.37, "HSE06": 0.34, "PBEsol": 0.34}, "initial-state_part_in_r²SCAN_eV": -0.29, "final-state_part_in_r²SCAN_eV": 0.66}], "in_r²SCAN": {"bader_charge_without_and_with_the_hole_e": [-1.42, -0.87], "correction_for_the_hole's_images_already_included_eV": 2.8}}], "agreement_of_the_functionals": {"shifts_whose_sign_they_agree_on": 6, "shifts_whose_sign_they_disagree_on": 0, "their_mean_span": "0.07 eV, or 9% of the shifts' mean size"}, "clean_face's_top_atoms'_binding_energies_in_r²SCAN_eV": ["O bonded to 2 Ti, 0.0 Å deep: 535.33", "Ti bonded to 6 O, 1.1 Å deep: 463.20", "O bonded to 3 Ti, 1.1 Å deep: 536.12", "Ti bonded to 5 O, 1.4 Å deep: 463.79", "O bonded to 3 Ti, 2.6 Å deep: 535.43"], "structure": {"about": "In Å, with z along the outward normal. The atoms with lines are numbered, and the rest of the species and the slab's nearest atoms follow.", "cell_ang": [[10.972, 0.0, 0.0], [3.312, 10.46, 0.0], [0.0, 0.0, 24.0]], "atoms": ["Si1 0.00 0.00 0.00", "Cl2 -2.26 3.08 -0.47", "C3 0.84 1.41 0.87", "C4 1.11 -1.51 0.04", "Ti5 -2.23 3.06 -2.71", "O6 -0.28 0.38 -1.64", "C -1.60 -0.39 0.86", "H -2.02 -1.35 0.57", "H -1.41 -0.41 1.94", "H -2.35 0.38 0.67", "H 1.88 1.53 0.57", "H 0.33 2.36 0.68", "H 0.80 1.22 1.94", "H 2.09 -1.32 -0.42", "H 1.31 -1.79 1.08", "H 0.65 -2.38 -0.43", "O -4.17 3.15 -2.91", "O -1.74 4.92 -2.90", "O -0.29 2.92 -2.88", "O -2.69 1.16 -2.88", "Ti 0.95 1.36 -2.91", "Ti -1.58 -0.50 -2.91", "O -2.22 3.04 -4.95", "O -2.68 -1.32 -1.77", "O 2.07 2.15 -1.77", "O -0.30 0.41 -4.27", "O 5.39 10.14 -2.88", "O 2.99 8.39 -2.88", "Ti 4.91 8.29 -3.16", "O 4.44 6.42 -2.84", "O 6.83 8.16 -2.84", "Ti -4.59 1.30 -3.19", "Ti 0.15 4.78 -3.19", "O -4.13 5.64 -1.73", "Ti 7.31 10.01 -3.19", "Ti 2.54 6.51 -3.19", "Ti -5.33 4.80 -2.81", "Ti -2.96 6.53 -2.81"]}, "run_times": ["the ground state of a slab in VASP, in PBEsol and then r²SCAN, with its answer to a field (140 atoms): 1,316 s on 16 vCPUs (Intel Xeon).", "the ground state of a slab in VASP, in PBEsol and then r²SCAN and then HSE06 (140 atoms): 4,661 s on 16 vCPUs (AMD EPYC).", "a core hole of a slab in VASP, in PBEsol and then r²SCAN, 6 runs (140 atoms): 647 to 1,104 s each on 16 vCPUs (AMD EPYC, Intel Xeon).", "a core hole of a slab in VASP, in PBEsol and then r²SCAN and then HSE06, 6 runs (140 atoms): 2,357 to 3,033 s each on 16 vCPUs (AMD EPYC, Intel Xeon)."]}